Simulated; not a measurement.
{"series": "Guests making the same hops into vacancies of amorphous Pd₈₀Si₂₀, in which only the guest changes", "guest": "Al", "host": "amorphous Pd₈₀Si₂₀", "what": "One Al atom on a site of Pd, hopping into a vacancy of that site's element beside it. A real glass needn't diffuse by vacancies, which can close up, above all when it's warm.", "method": "Plane-wave PAW DFT in our DFT code, in neutral cells at the host's own lattice, with a Gaussian smearing of 0.1 eV and no vibrational terms. r²SCAN relaxed the atoms to about 0.025 eV/Å, and ran climbing-image elastic bands to 0.06, at the one k-point (¼, ¼, ¼) and without the program's default test that a top has only one unstable direction. Its energies are single points with a search for lower electronic states, on a shifted 2×2×2 mesh, with a smooth cutoff centred on 510 eV, and are extrapolated to no smearing. PBEsol and RPBE have the same structures, scaled to the host's volume in that functional, with no relaxation or search of their own, so a very low barrier can come out negative. They start from r²SCAN's state, or for a foreign guest from V to Ni afresh, with a moment on it.", "search": "The learned potential PET-MAD-S 1.6 tried 24 random vacancies, each with up to three of its nearest like atoms. 17 stayed open at both ends of a hop with a barrier, and each took its easiest such hop. r²SCAN ran 12 of them for the host's own atom, and these are among those that it confirmed. So they aren't a fair sample of all its sites, and probably favour that atom over a guest. A guest starts from that atom's band. The potential also relaxed three bowed paths for it, and r²SCAN ran the lowest that went another way, if that was about as low. Other neighbours' hops, and the vacancy's way back round the guest, weren't tried.", "definitions": "The substitution energy is that of exchanging a host atom for the guest, with both elements as reservoirs. It and the binding count from any lower state to which the host relaxed once its atom was put back (host_settled_by_eV). A vacancy's formation energy is against its own element too. The binding is positive where the guest makes the vacancy cheaper to form. The barrier is the path's top over its start. The activation over the host's own atom is the guest's barrier, less that atom's on the same hop and less the binding. An element's reference is its crystal, relaxed in each functional: face-centred cubic Al; face-centred cubic Pd (μB an atom: 0.4 in r²SCAN, 0.2 in PBEsol, 0.4 in RPBE, though the real metal is no magnet). A rate is (kT/h) exp(−barrier/kT), with that prefactor assumed, for a guest that is already at the start. It ignores the hop back, and so is no rate of diffusion. Neighbours lie within 0.45 Å of the sum of the two covalent radii. Charges and volumes are Bader's, and are null where the program warned of unstable basins at or beside the guest, and for Be, whose charges proved erratic. Moments are Hirshfeld's, and in a host that is otherwise no magnet a small one on the cell alone may be an artefact. atoms_near lists those within 3.6 Å of the guest, by their x, y and z from it in Å. band is at the one k-point, and gives each image's distance of the guest from its start in Å, and its energy in eV. Of the other bands, an unfinished one was usually stopped as too high, so its top is no saddle, and one to no well ends under 0.05 eV below its top. band's_warnings are the program's own codes. estimated_change_at_a_relaxed_volume_eV comes from the pressures and the bulk modulus, and isn't included in any value.", "lab_check": "This missed its check. In 16 cases in Pd–Cu–Si and Fe–Ni–B glasses, changes between guests in the main method's mean activation over the host's own atom were set against those in measured activation energies of diffusion (as tabulated by Faupel et al., Rev. Mod. Phys., 2003). They were off by a mean of 0.92 eV, or 105% of their measured size, and 20 of the 45 over 0.3 eV had the right sign. No barrier, binding, substitution energy or vacancy's energy was checked by itself.", "known_errors": "Sites differ, and one guest's barriers in one host scatter by a median 60% of their mean. A missed path leaves a barrier too high. Twice as many bowed paths from another seed moved 48 barriers by a mean of 0.000 eV (0.0% of their mean size). Going from the one k-point to the mesh moved 1309 barriers of voids and vacancies by a mean of 0.05 eV (5% of their mean size), and a 3×3×3 mesh then moved 16 voids' barriers by a mean of 0.02 eV (1% of their mean size). VASP's r²SCAN, on the same structures, differed from 23 barriers by a mean of 0.005 eV (0.5% of their mean size). The test of a top's order left 13 voids' barriers unchanged, 12 of them in metallic glasses. Three more, in trial cells of nitrides, gave no comparison, as the repeat found a lower start. No larger cell was tried.", "the_host": {"cells": "3 periodic cells with no surface, chosen from four or five for a low energy and no strong Bragg peak, though so small a cell can be partly ordered or demixed. Learned potentials quenched them from the melt (NEP89, under 1 GPa, at about 2 and 8 K/ps). The learned PET-MAD-S 1.6 annealed each briefly and kept whichever of 490 or more local disturbances, swaps of unlike atoms among them, lowered it, and r²SCAN relaxed it to about zero stress. Such a glass can still settle further, and a deposited film can be more porous, less pure or crystalline.", "atoms_in_a_cell": {"Pd": 80, "Si": 20}, "in_r²SCAN_without_spin": {"density_g_cm3": 10.2, "one_cell's_rough_bulk_modulus_GPa": 170, "states_at_the_Fermi_level_per_eV_and_atom": 0.42, "mean_Bader_charges_e": {"Pd": -0.27, "Si": 1.08}}}, "over_the_hops": {"on_Pd_sites": {"substitution_energy_eV": {"count": 4, "mean": {"r²SCAN": -0.89, "PBEsol": -0.96, "RPBE": -0.91}, "r²SCAN's_range": [-1.24, -0.28], "r²SCAN's_standard_error": 0.21, "methods'_agreement_beyond_0.05_eV": {"on_each_member's_sign": {"agree": 4, "disagree": 0}, "on_each_pair's_order": {"agree": 6, "disagree": 0}}}, "binding_to_the_vacancy_eV": {"count": 3, "mean": {"r²SCAN": -0.08, "PBEsol": -0.06, "RPBE": -0.09}, "r²SCAN's_range": [-0.14, 0.0], "r²SCAN's_standard_error": 0.04, "methods'_agreement_beyond_0.05_eV": {"on_each_member's_sign": {"agree": 2, "disagree": 0, "too_close_to_tell": 1}, "on_each_pair's_order": {"agree": 2, "disagree": 0, "too_close_to_tell": 1}}}, "barrier_eV": {"count": 3, "mean": {"r²SCAN": 0.22, "PBEsol": 0.19, "RPBE": 0.19}, "r²SCAN's_range": [0.1, 0.38], "r²SCAN's_standard_error": 0.08, "methods'_agreement_beyond_0.05_eV": {"on_each_member's_sign": {"agree": 2, "disagree": 0, "too_close_to_tell": 1}, "on_each_pair's_order": {"agree": 3, "disagree": 0}}}, "activation_over_the_host's_own_atom_eV": {"count": 3, "mean": {"r²SCAN": -0.07, "PBEsol": -0.03, "RPBE": -0.07}, "r²SCAN's_range": [-0.2, 0.14], "r²SCAN's_standard_error": 0.1, "methods'_agreement_beyond_0.05_eV": {"on_each_member's_sign": {"agree": 3, "disagree": 0}, "on_each_pair's_order": {"agree": 3, "disagree": 0}}}}}, "hops": [{"hop": 1, "cell": 1, "between_sites_of": "Pd", "no_barrier": "The guest hardly rests at its start, as its path rises by under 0.05 eV, on the band or in the single points.", "no_binding": "The guest's places with and without the vacancy are 1.1 Å apart, so the difference between two sites might count as binding.", "doubts": ["Some of these results are doubtful; see the notes after them."], "substitution_energy_eV": {"r²SCAN": -1.13, "PBEsol": -1.19, "RPBE": -1.13}, "barrier_of_the_host's_own_atom_eV": {"r²SCAN": 0.18, "PBEsol": 0.19, "RPBE": 0.17}, "vacancy's_formation_energy_with_no_guest_eV": {"PBEsol": 1.27, "RPBE": 0.98}, "in_r²SCAN": {"with_no_vacancy": {"distance_from_the_site_Å": 0.5, "neighbours": {"Pd": {"count": 9, "shortest_Å": 2.52, "mean_Å": 2.68}, "Si": {"count": 1, "shortest_Å": 2.6, "mean_Å": 2.6}}, "charge_e": 1.96, "volume_Å³": 6.2, "moment_μB": 0.0}, "at_the_start": {"neighbours": {"Pd": {"count": 7, "shortest_Å": 2.46, "mean_Å": 2.63}}, "charge_e": 1.9, "volume_Å³": 7.6, "moment_μB": 0.0, "atoms_near": "Pd -0.87 2.18 0.73; Pd -0.11 -2.38 -0.76; Pd 1.27 -1.56 1.51; Pd -0.25 -0.26 -2.60; Pd 0.89 2.06 -1.48; Pd -0.31 0.32 2.68; Pd -1.57 -1.93 1.49; Si -1.51 2.10 -1.58; Si 3.00 -0.69 0.01; Pd 2.63 0.08 -2.18"}}, "notes_on_the_results": {"doubts": ["At the start, a host atom lies over 1 Å from its place in the hop of the host's own atom."]}}, {"hop": 2, "cell": 1, "between_sites_of": "Pd", "doubts": ["Some of these results are doubtful; see the notes after them."], "barrier_eV": {"r²SCAN": 0.38, "PBEsol": 0.3, "RPBE": 0.34}, "end_over_start_eV": {"r²SCAN": 0.33, "PBEsol": 0.29, "RPBE": 0.31}, "substitution_energy_eV": {"r²SCAN": -1.24, "PBEsol": -1.33, "RPBE": -1.25}, "binding_to_the_vacancy_eV": {"r²SCAN": -0.08, "PBEsol": -0.12, "RPBE": -0.09}, "activation_over_the_host's_own_atom_eV": {"r²SCAN": 0.14, "PBEsol": 0.32, "RPBE": 0.11}, "barrier_of_the_host's_own_atom_eV": {"r²SCAN": 0.32, "PBEsol": 0.11, "RPBE": 0.32}, "vacancy's_formation_energy_with_no_guest_eV": {"r²SCAN": 1.43, "PBEsol": 1.51, "RPBE": 1.29}, "log10_of_the_hop's_rate_per_s": {"100 °C": {"r²SCAN": 7.8, "PBEsol": 8.8, "RPBE": 8.3, "spread": 1.0}, "400 °C": {"r²SCAN": 10.3, "PBEsol": 10.9, "RPBE": 10.6, "spread": 0.6}}, "in_r²SCAN": {"with_no_vacancy": {"distance_from_the_site_Å": 0.3, "neighbours": {"Pd": {"count": 10, "shortest_Å": 2.51, "mean_Å": 2.73}}, "charge_e": 1.89, "volume_Å³": 6.7, "moment_μB": 0.0}, "at_the_start": {"neighbours": {"Pd": {"count": 8, "shortest_Å": 2.51, "mean_Å": 2.66}}, "charge_e": 1.9, "volume_Å³": 7.1, "moment_μB": 0.0, "atoms_near": "Pd -0.66 -1.86 1.54; Pd -1.66 1.86 -0.55; Pd 2.43 0.71 0.33; Pd 0.61 0.33 2.52; Pd 1.48 -0.48 -2.17; Pd 1.90 -1.92 0.31; Pd 1.03 2.08 -1.55; Si -0.72 0.72 -2.62; Pd 0.70 2.63 1.03; Pd -0.82 -1.96 -2.23; Si 0.02 -3.17 -0.33; Pd -2.87 -0.28 -1.80; Si -0.84 2.20 2.70"}, "at_the_top": {"neighbours": {"Pd": {"count": 5, "shortest_Å": 2.42, "mean_Å": 2.58}}, "charge_e": 1.81, "volume_Å³": 8.8, "moment_μB": 0.0, "atoms_near": "Pd 0.55 -1.87 1.43; Pd -0.53 2.17 -1.05; Pd -1.35 -2.20 -0.47; Pd 1.62 0.55 2.01; Pd -1.57 -0.08 -2.27; Pd -1.41 -0.18 2.70; Si -2.81 1.31 -0.68; Si 1.11 -2.93 -0.73; Si 0.51 1.12 -3.03; Pd 2.93 -1.63 0.00; Si 0.31 2.47 2.32; Pd 0.32 -2.01 -2.83; Pd 2.45 -0.24 -2.52; Pd 1.88 2.92 0.65; Pd 3.45 0.95 -0.11"}, "moving_most_across_the_top": "the guest", "at_the_end": {"neighbours": {"Pd": {"count": 6, "shortest_Å": 2.44, "mean_Å": 2.64}}, "charge_e": 1.83, "volume_Å³": 8.2, "moment_μB": 0.0}, "jump_Å": 2.02, "neighbours_left_behind": 5, "other_atoms_that_moved_over_1_Å": [], "band": [[0.0, 0.0], [0.0, 0.0], [0.0, 0.0], [0.1, -0.03], [0.3, 0.03], [0.6, 0.12], [0.9, 0.25], [1.2, 0.36], [1.6, 0.32], [2.0, 0.29]], "band's_warnings": ["neb_end_point"], "moved_with_spin": false, "rise_in_the_cell's_pressure_from_start_to_top_GPa": 0.03, "estimated_change_at_a_relaxed_volume_eV": {"barrier": 0.0}}, "notes_on_the_results": {"doubts": ["The end lies under 0.05 eV below the top, on the band or in the single points, so the guest may fall straight back."]}}, {"hop": 3, "cell": 2, "between_sites_of": "Pd", "barrier_eV": {"r²SCAN": 0.17, "PBEsol": 0.24, "RPBE": 0.16}, "end_over_start_eV": {"r²SCAN": -0.33, "PBEsol": -0.33, "RPBE": -0.29}, "substitution_energy_eV": {"r²SCAN": -0.91, "PBEsol": -0.96, "RPBE": -0.93}, "binding_to_the_vacancy_eV": {"r²SCAN": 0.0, "PBEsol": 0.01, "RPBE": -0.02}, "activation_over_the_host's_own_atom_eV": {"r²SCAN": -0.15, "PBEsol": -0.14, "RPBE": -0.12}, "barrier_of_the_host's_own_atom_eV": {"r²SCAN": 0.32, "PBEsol": 0.37, "RPBE": 0.31}, "vacancy's_formation_energy_with_no_guest_eV": {"r²SCAN": 1.72, "PBEsol": 1.92, "RPBE": 1.55}, "log10_of_the_hop's_rate_per_s": {"100 °C": {"r²SCAN": 10.5, "PBEsol": 9.6, "RPBE": 10.7, "spread": 1.1}, "400 °C": {"r²SCAN": 11.8, "PBEsol": 11.3, "RPBE": 11.9, "spread": 0.6}}, "in_r²SCAN": {"with_no_vacancy": {"distance_from_the_site_Å": 0.2, "neighbours": {"Pd": {"count": 10, "shortest_Å": 2.49, "mean_Å": 2.72}, "Si": {"count": 2, "shortest_Å": 2.71, "mean_Å": 2.74}}, "charge_e": 2.01, "volume_Å³": 5.8, "moment_μB": 0.0}, "at_the_start": {"neighbours": {"Pd": {"count": 8, "shortest_Å": 2.48, "mean_Å": 2.68}, "Si": {"count": 1, "shortest_Å": 2.7, "mean_Å": 2.7}}, "charge_e": 2.0, "volume_Å³": 6.4, "moment_μB": 0.0, "atoms_near": "Pd 0.39 0.60 -2.37; Pd -0.16 -1.16 2.29; Pd -2.00 -0.47 -1.65; Pd 1.97 -1.28 -1.20; Pd 0.59 2.34 1.12; Si 1.71 -1.85 0.97; Pd -1.79 2.08 -0.13; Si -1.39 1.08 2.16; Pd -2.51 -0.75 0.98; Pd 2.52 1.34 -0.69; Si 0.39 2.65 -1.24; Pd 2.29 0.29 2.02; Si -1.63 -2.93 1.22"}, "at_the_top": {"neighbours": {"Pd": {"count": 5, "shortest_Å": 2.42, "mean_Å": 2.51}, "Si": {"count": 1, "shortest_Å": 2.65, "mean_Å": 2.65}}, "charge_e": 1.99, "volume_Å³": 7.2, "moment_μB": 0.0, "atoms_near": "Pd -1.93 0.29 -1.44; Pd 0.60 1.41 -1.95; Pd 2.28 -0.48 -0.89; Pd -2.25 0.01 1.27; Pd 0.13 -0.35 2.56; Si 2.09 -0.90 1.35; Si -1.37 -2.19 1.57; Pd 0.02 -1.08 -2.90; Pd -1.49 2.83 0.17; Si -1.04 1.83 2.41; Pd 2.80 2.15 -0.32"}, "moving_most_across_the_top": "the guest", "at_the_end": {"neighbours": {"Pd": {"count": 7, "shortest_Å": 2.49, "mean_Å": 2.64}}, "charge_e": 1.83, "volume_Å³": 7.6, "moment_μB": 0.0}, "jump_Å": 3.04, "neighbours_left_behind": 8, "other_atoms_that_moved_over_1_Å": [], "band": [[0.0, 0.0], [0.3, 0.08], [0.9, 0.19], [1.5, 0.12], [2.0, 0.01], [2.5, -0.28], [2.9, -0.42], [3.0, -0.44]], "moved_with_spin": false, "rise_in_the_cell's_pressure_from_start_to_top_GPa": 0.26, "estimated_change_at_a_relaxed_volume_eV": {"barrier": 0.0}}}, {"hop": 4, "cell": 3, "between_sites_of": "Pd", "barrier_eV": {"r²SCAN": 0.1, "PBEsol": 0.02, "RPBE": 0.08}, "end_over_start_eV": {"r²SCAN": -0.91, "PBEsol": -0.85, "RPBE": -0.96}, "substitution_energy_eV": {"r²SCAN": -0.28, "PBEsol": -0.36, "RPBE": -0.33}, "binding_to_the_vacancy_eV": {"r²SCAN": -0.14, "PBEsol": -0.08, "RPBE": -0.17}, "activation_over_the_host's_own_atom_eV": {"r²SCAN": -0.2, "PBEsol": -0.26, "RPBE": -0.2}, "barrier_of_the_host's_own_atom_eV": {"r²SCAN": 0.45, "PBEsol": 0.36, "RPBE": 0.44}, "vacancy's_formation_energy_with_no_guest_eV": {"r²SCAN": 1.2, "PBEsol": 1.44, "RPBE": 1.07}, "log10_of_the_hop's_rate_per_s": {"100 °C": {"r²SCAN": 11.5, "PBEsol": 12.7, "RPBE": 11.9, "spread": 1.2}, "400 °C": {"r²SCAN": 12.4, "PBEsol": 13.0, "RPBE": 12.6, "spread": 0.6}}, "in_r²SCAN": {"with_no_vacancy": {"distance_from_the_site_Å": 0.3, "neighbours": {"Pd": {"count": 9, "shortest_Å": 2.52, "mean_Å": 2.7}, "Si": {"count": 3, "shortest_Å": 2.63, "mean_Å": 2.67}}, "charge_e": 2.02, "volume_Å³": 5.6, "moment_μB": 0.0}, "at_the_start": {"neighbours": {"Pd": {"count": 7, "shortest_Å": 2.51, "mean_Å": 2.65}, "Si": {"count": 3, "shortest_Å": 2.66, "mean_Å": 2.71}}, "charge_e": 1.96, "volume_Å³": 6.5, "moment_μB": 0.0, "atoms_near": "Pd -0.25 -1.01 2.29; Pd 2.21 0.57 -1.11; Pd 0.11 2.52 -0.58; Pd -2.09 -1.01 -1.22; Si -0.74 1.08 -2.31; Pd 1.88 1.08 1.54; Si -2.35 -0.27 1.29; Si 1.88 -1.45 1.42; Pd 0.36 -1.02 -2.59; Pd -0.92 1.92 1.89; Pd -2.57 1.69 -0.53; Pd 2.26 -2.29 -0.87"}, "at_the_top": {"neighbours": {"Pd": {"count": 6, "shortest_Å": 2.44, "mean_Å": 2.62}, "Si": {"count": 1, "shortest_Å": 2.72, "mean_Å": 2.72}}, "charge_e": 1.91, "volume_Å³": 7.3, "moment_μB": 0.0, "atoms_near": "Pd -0.52 -0.10 2.38; Pd -2.30 -0.14 -1.07; Pd 0.11 -0.22 -2.53; Pd 1.88 1.46 -1.00; Pd 2.08 -1.39 -0.74; Si 1.75 -0.63 1.98; Si -0.89 1.91 -1.94; Si -2.51 0.71 1.32; Pd 1.61 1.85 1.69; Pd 0.31 -2.72 1.93; Pd -0.15 3.47 -0.37; Pd -2.55 -1.78 1.61"}, "moving_most_across_the_top": "the guest", "at_the_end": {"neighbours": {"Pd": {"count": 8, "shortest_Å": 2.51, "mean_Å": 2.65}, "Si": {"count": 1, "shortest_Å": 2.74, "mean_Å": 2.74}}, "charge_e": 1.98, "volume_Å³": 6.0, "moment_μB": 0.0}, "jump_Å": 2.92, "neighbours_left_behind": 8, "other_atoms_that_moved_over_1_Å": ["Pd 1.9", "Pd 1.1"], "band": [[0.0, 0.0], [0.9, 0.12], [2.0, -0.27], [2.6, -0.58], [2.9, -0.74], [3.1, -0.87], [2.9, -0.98]], "moved_with_spin": false, "rise_in_the_cell's_pressure_from_start_to_top_GPa": -0.13, "estimated_change_at_a_relaxed_volume_eV": {"barrier": 0.0}}, "notes_on_the_results": {"doubts": ["At the end, a host atom lies over 1 Å from its place in the hop of the host's own atom."]}}], "run_times": ["r²SCAN relaxations and elastic bands in our DFT code, for a hop into a vacancy, 4 runs (99 atoms): 26 to 36 s each on one H200.", "searches for lower electronic states, and single points in r²SCAN, PBEsol and RPBE, in our DFT code, 8 runs (99 to 100 atoms): 838 to 2,570 s each on 16 vCPUs (AMD EPYC, Intel Xeon).", "a search for paths on the learned potential PET-MAD-S 1.6, 4 runs (99 atoms): 221 to 890 s each on 4 vCPUs (AMD EPYC).", "r²SCAN relaxations and elastic bands in our DFT code, for a hop into a vacancy, 4 runs (99 atoms): 422 to 695 s each on 16 vCPUs (AMD EPYC).", "searches for lower electronic states, and single points in r²SCAN, PBEsol and RPBE, in our DFT code, 6 runs (99 to 100 atoms): 31 to 95 s each on one H200.", "r²SCAN relaxations in our DFT code, of a guest on the host's site, 4 runs (100 atoms): 157 to 212 s each on 8 vCPUs (AMD EPYC).", "r²SCAN relaxation of an element's crystal in our DFT code, 2 runs (1 atoms): 6 to 9 s each on 8 vCPUs (AMD EPYC).", "PBEsol relaxation of an element's crystal in our DFT code, 2 runs (1 atoms): 5 to 9 s each on 8 vCPUs (AMD EPYC).", "RPBE relaxation of an element's crystal in our DFT code, 2 runs (1 atoms): 6 to 8 s each on 8 vCPUs (AMD EPYC).", "searches for lower electronic states, and single points in r²SCAN, PBEsol and RPBE, in our DFT code (100 atoms): 33 s on one H100."]}